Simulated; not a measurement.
{"formula": "Ba2PrSbO6", "space_group": "R-3", "property": "band gap under pressure", "method": {"name": "r²SCAN, from cells of slightly less and more volume with the shape and atoms relaxed, at 0 K", "program": "our DFT code", "known_error": "In our tests of r²SCAN on nine mostly stiff crystals without moments, the gap's dE/d ln V was on average 1.0 eV from the measured one and its dE/dP 7 meV per GPa, though a soft crystal's error per GPa can be many times that; none of those tests used our PAW files with 4f in the core."}, "notes": ["With 4f held in the core, the band edges are those of the other electrons, and the real crystal may have a 4f level between them.", "The slopes leave out spin–orbit coupling, which can change them.", "The remaining notes are on the crystal's structure and ground state.", "Pr is calculated as trivalent, with its 4f electrons held in the core, so their moment and levels are left out. Its PAW file is pslibrary's, regenerated with an added f projector that was set by agreement with VASP.", "Pr's filled 4f level can really lie above the anions' bands, and narrow the gap greatly.", "The gap in r²SCAN is usually too narrow, unless a real 4f level lies inside it.", "The ground state's values with spin–orbit coupling are our DFT code's without it, plus the changes that VASP finds in r²SCAN, since our DFT code can't add it with our PAW files that hold 4f electrons in the core."], "caution": "Some of these results are doubtful; see the notes after them.", "values": {"gap_slope_with_pressure_meV_per_GPa": null, "gap_slope_with_log_volume_eV": null, "least_direct_gap_slope_with_log_volume_eV": -7.95, "hydrostatic_bulk_modulus_GPa": 132}, "structure": {"cell": {"a": 6.116, "c": 14.831}, "sites": [["Ba", "6c", 0, 0, 0.2514], ["Pr", "3a", 0, 0, 0], ["Sb", "3b", 0, 0, 0.5], ["O", "18f", 0.0296, 0.4686, 0.2441]], "relaxed_in": "r²SCAN", "starting_structure": "a calculated one from the Materials Project"}, "ground_state": {"method": "r²SCAN", "program": "our DFT code", "energy_above_hull_meV_per_atom": 0, "band_gap_eV": 4.77, "band_gap_with_spin_orbit_eV": 4.77, "magnetic_order_without_4f_moments": "none"}, "notes_on_the_results": {"notes": ["With 2% less and more volume (steps of 0.02 in ln V), and the shape and atoms relaxed, the pressure changes by +2.76 and −2.51 GPa, which is a bulk modulus of 132 GPa. Each 1% of volume changes a by 0.30% and c by 0.41%.", "The r²SCAN gap changes by +160 meV when squeezed and by −179 meV when stretched. Those make no single slope, as the bottom of the conduction bands moves to another k-point when stretched. The squeezed side alone gives a dE/d ln V of −8.02 eV and the stretched side −8.97, and neither counts as a result.", "The least direct gap changes by +160 meV when squeezed and by −158 meV when stretched, so its dE/d ln V is −7.95 eV and its dE/dP is 60.4 meV per GPa.", "Its elastic constants didn't settle whether the structure is mechanically stable, and these results are for it with its symmetry kept."]}, "run_times": {"this_property": ["Our DFT code, r²SCAN relaxation in a fixed cell, 5 runs (10 atoms, 6×6×6 k-mesh): from 7 s (1 step) to 9 s (2 steps) on 16 vCPUs (AMD EPYC), summing to 43 s.", "Our DFT code, r²SCAN single point with band energies, 3 runs (10 atoms, 4×4×4 k-mesh, bands at 43 k-points): 9 to 10 s each on 4 vCPUs (AMD EPYC), summing to 28 s.", "Together these used 13 vCPU-minutes."]}}